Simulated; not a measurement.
{"formula": "PaPt3", "space_group": "P6_3/mmc", "property": "electron–phonon coupling and superconductivity", "method": {"name": "Harmonic phonons and their coupling to the electrons by linear response in PBEsol, with spin–orbit coupling, and then the isotropic Eliashberg equations, with an assumed μ* of 0.13, the conventional value (arXiv:cond-mat/9604124), which we take at the phonons' root mean square energy", "program": "dft", "known_error": "In our tests on 11 heavy superconductors it gave 0.4 to 3.4 times the measured transition temperatures, and typically 0.8 times, but no crystal in those tests has f electrons among its bands."}, "notes": ["The mesh of phonons stands for a supercell 11 Å wide. The electrons' smearing of 0.4 eV, with which the phonons were calculated, can hide a weak charge-density wave. For the sums over the Fermi surface, the phonons and their coupling were interpolated onto a much denser mesh.", "With an eighth of the points on the mesh for the Fermi surface, λ comes out within 1%. The full mesh's density of states is within 3% of the converged one. The phonons' own mesh wasn't refined. At q = (0, 0, 0.5) and q = (0.5, 0, 0.5) in the reciprocal axes of the cell that is given, where a distortion would double the primitive cell, the phonons are merely interpolated, so an instability there could be missed.", "PBEsol treats the f electrons of Pa as ordinary band electrons, which is wrong where they are nearly localised. Their repulsion, which is left out, makes them heavier, and can break pairs or bind them without phonons, so the real heat capacity and transition may be quite different.", "A transition temperature of zero means that none was found down to 0.1 K.", "It's in PBEsol since we don't run r²SCAN's linear response with spin–orbit coupling.", "The remaining notes are on the crystal's structure and ground state.", "Few compounds of Pa have been made, so a missing competing phase is likelier than usual.", "DFT can miss strong correlation in the 5f bands of protactinium, so the real states at the Fermi level may be quite different."], "caution": "Some of these results are doubtful; see the notes after them.", "values": {"electron_phonon_coupling_lambda": 0.3, "lambda_by_the_element_that_moves": {"Pa": 0.07, "Pt": 0.23}, "three_lowest_branches_share_of_lambda_percent": 26, "most_strongly_coupled_share_of_the_zone_that_gives_half_of_lambda_percent": 41, "superconducting_temperature_K": 0.0, "superconducting_temperature_at_other_mu_star_K": {"0.10": 0, "0.16": 0}, "superconducting_temperature_anisotropic_K": 0.0, "sommerfeld_coefficient_with_phonon_enhancement_mJ_per_K2_per_mol_of_formula_units": 6.1, "states_of_both_spins_at_fermi_level_per_eV_per_atom": 0.5, "plasma_energy_eV": 3.1, "root_mean_square_fermi_speed_1e6_m_per_s": 0.36, "coupling_weighted_logarithmic_mean_phonon_energy_meV": 10, "coupling_weighted_root_mean_square_phonon_energy_meV": 12, "lambda_times_mean_square_phonon_energy_meV2": 39, "phonon_energy_below_which_half_of_lambda_lies_meV": 9.9, "highest_phonon_energy_meV": 20}, "structure": {"cell": {"a": 5.716, "c": 5.084}, "sites": [["Pa", "2c", "1/3", "2/3", 0.25], ["Pt", "6h", 0.8347, 0.6694, 0.25]], "relaxed_in": "r²SCAN", "starting_structure": "a calculated one from the Materials Project"}, "ground_state": {"method": "r²SCAN", "program": "dft", "energy_above_hull_meV_per_atom": 0, "magnetic_order": "none"}, "notes_on_the_results": {"notes": ["The values aren't for the structure given, but for the one to which it relaxes again in PBEsol without spin–orbit coupling, where its volume is 2.2% smaller.", "The remaining notes are on the crystal's structure and ground state.", "Only estimates put some other structures of this formula higher, so one may still be lower. They rest on stored DFT results in the DFT code's r²SCAN."]}, "run_times": {"this_property": ["PBEsol single point, 2 runs (8 atoms): 5 s (80 k-points) and 11 s (810 k-points) on 4 vCPUs (Intel Xeon).", "PBEsol relaxation (8 atoms, 392 k-points, 6 steps): 9 s on 4 vCPUs (AMD EPYC 9R45).", "PBEsol+SOC DFPT electron–phonon coupling with its ground state, Boltzmann resistivity and Eliashberg equations (8 atoms, 324 k-points, 12-point q-mesh, 6,144-point fine k- and q-mesh): 23 min on 60 vCPUs (AMD EPYC).", "Together these used 23 vCPU-hours."]}}